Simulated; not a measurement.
{"property": "core-level binding energies and their shifts (XPS)", "surface": "bare NiAl(110)", "species": "SiI4 (silicon tetraiodide), adsorbed whole. 1 of its I is bonded to 1 Ni of the surface.", "structure_from": "r²SCAN+rVV10 in our DFT code relaxed it, after a search with a learned potential. It's the lowest structure found in which the adsorbate stays whole, but the search also met a lower product of a reaction. In that functional it lies at -0.73 eV from the clean slab and the free adsorbate.", "series": ["Core levels after adsorption of the compounds SiX4 on bare NiAl(110), changing the ligands", "Core levels after adsorption of SiI4 on bare silicides and aluminides, changing the compound"], "slab": "The slab was cut from the bulk crystal, with 4 atomic layers. The lowest 2 are held at the bulk's places. Here its cell has 32 Ni, 32 Al, Si and 4 I in all, on 0.92 nm², which makes 1.08 of the added species per nm².", "definition": "A binding energy is the energy that takes one electron out of that atom's core shell, with the other electrons relaxed and the nuclei held, as in the main line of an X-ray photoelectron spectrum (XPS). It counts from the Fermi level. For a shift from a gas, the clean face's work function is added. A shift is this line less the other, so that a positive one is a higher binding energy. Its initial-state part is the change in the depth of the shell's Kohn–Sham level without a hole, and its final-state part is the rest, which is negative where the hole is better screened. Satellites, multiplets and vibrations are left out.", "method": "Plane-wave PAW DFT in VASP 6.6.1, in r²SCAN, RPBE and PBEsol, all on that one structure, with a cutoff of 450 eV, real-space projectors, Gaussian smearing of 0.15 eV, a Γ-centred 3×3 mesh, and the Coulomb kernel cut off across the vacuum. The PAW files are Ni, Al_GW, Si_GW and I. Each energy is the difference of two self-consistent total energies, with and without the hole (ΔSCF). The hole is spherical and has no spin, and the rest of the core is frozen. The runs have no spin. The electron goes to the Fermi level. Our own classical correction, for a charge and its mirror image with the calculated dipole, takes out the repulsion of the hole's periodic images. Charges are Bader's, from critic2, and count the hole's own. They're only a rough guide to a shift, since a hole makes its atom's basin swell, and the border between two atoms of one element moves easily. So a species' gain of Bader electrons overstates what the hole draws from the slab, most of all where its atom is bonded to the surface. A bond here is a distance within about 0.4 Å of the sum of two covalent radii.", "scale": "The calculation gives only differences, so each functional is made to match one measured line of each element, which no shift depends on: Si 2p3/2 at 107.1 eV in SiH4 gas (our estimate from the 107.3 eV that Ozaki et al., 2016 give for Si 2p, which we take for the doublet's centre); I 3d5/2 at 627.56 eV in HI gas (as given by Beach, 1985); Ni 2p3/2 at 852.8 eV from the Fermi level in NiAl (as given by Hsu et al., 1988); Al 2p3/2 at 72.7 eV from the Fermi level in aluminium (as given by Preobrajenski et al., 2021).", "known_errors": "Our lab check was on faces of metals, clean and with atoms or small molecules. r²SCAN missed 19 measured shifts of the substrate's own top atoms by 0.07 eV on average, or 20% of their mean size (RPBE by 0.06 eV and PBEsol by 0.06 eV), and by 0.1 at most, and had the right sign in 15 of the 15 of 0.2 eV or more. It missed 34 binding energies by 0.20 eV on average, or 0.05% (RPBE by 0.26 eV and PBEsol by 0.27 eV), and by 0.7 at most. In a change of those from one species or surface to another it missed by 0.29 eV, or 23% of the changes' mean size. That met our own marks. It had no case like this one, with such a species on this sort of substrate, so these values' errors may be larger. The scale of Al is set in a metallic crystal, and carries over to other materials less well. On such scales r²SCAN's binding energies of gases were off from measurements by -0.1 to +0.1 eV for Sn, -1.2 to -0.3 eV for Ti, -1.1 to -0.3 eV for Cr, +0.3 to +0.4 eV for Fe and +0.2 to +0.9 eV for Co (at most 0.3%), and no other element was tested. A distance between such a line and another element's has that error too, and shifts between like compounds should be surer. On the molecules by which we chose the PAW files, r²SCAN's shifts differed on average from those of all-electron PySCF, whose whole core relaxes, by 0.18 eV for Si (7%; 6 molecules; 0.11 eV in the final-state part alone), 0.05 eV for I (1%; 3 molecules; 0.32 eV in the final-state part alone), 0.08 eV for Ni (8%; 3 molecules; 0.23 eV in the final-state part alone) and 0.15 eV for Al (6%; 6 molecules; 0.09 eV in the final-state part alone). In tests on Al, Cu or Ru, a line moved by 0.02 eV on average and 0.07 at most with the holes twice as far apart, at the same coverage (6 holes, in PBEsol); by 0.01 eV on average and 0.02 at most with a finer k-mesh (6 holes, in PBEsol); by 0.04 eV on average and 0.14 at most with a cutoff of 600 eV and exact projectors (6 holes, in r²SCAN). At the top of a tall species the holes' distance moved one by 0.11 eV. No thicker slab of a metal was tested. No shift of a surface species from a free molecule was checked against measurements, and such a one also has the error of the face's vacuum level. The lines are for this coverage, and include the field of the species in the other cells. In three PBEsol tests outside metals, a quarter of the coverage moved a line by 0.14 to 0.37 eV, or 14 to 27% of the species' change to the vacuum level. A line also depends on its structure: bonds 0.02 Å shorter moved one molecule's Hf 4f by 0.22 eV.", "substrate": {"about": "Its own lines are of a hole in a supercell of 128 atoms of the bulk crystal, at the slab's calculated lattice. The scales' crystals have lattices of their own, so even a pure metal's line can differ a little from the one that sets its scale.", "binding_energy_eV": {"Ni 2p3/2": {"r²SCAN": 852.87, "RPBE": 852.87, "PBEsol": 852.87}, "Al 2p3/2": {"r²SCAN": 72.42, "RPBE": 72.48, "PBEsol": 72.46}}, "clean_face's_work_function_eV": {"r²SCAN": 4.83, "RPBE": 4.62, "PBEsol": 4.81}, "work_function_with_the_species_in_r²SCAN_eV": 4.37}, "lines": [{"line": "Si 2p3/2", "atom": "Si1", "which_is": "Si in SiI4, bonded to 4 I", "atoms_like_it_with_itself": 1, "bond_lengths_ang": {"I": [2.45, 2.45, 2.45, 2.58]}, "height_over_the_clean_face's_outermost_heavy_atom_ang": 4.2, "doubt": "The hole draws much of an electron from the slab, although it lies over 4 Å above the surface. That state may be weak in a spectrum, whose main line would then lie higher.", "binding_energy_eV": {"r²SCAN": 101.28, "RPBE": 101.15, "PBEsol": 101.26}, "shifts": [{"from": "free SiI4's Si bonded to 4 I", "eV": {"r²SCAN": -2.69, "RPBE": -2.74, "PBEsol": -2.64}, "initial-state_part_in_r²SCAN_eV": 0.16, "final-state_part_in_r²SCAN_eV": -2.85}], "in_r²SCAN": {"bader_charge_without_and_with_the_hole_e": [1.58, 0.37], "species'_gain_of_bader_electrons_with_the_hole": 1.09, "correction_for_the_hole's_images_already_included_eV": 0.0}}, {"line": "I 3d5/2", "atom": "I2", "which_is": "I in SiI4, bonded to Si, and to Ni of the surface", "atoms_like_it_with_itself": 1, "bond_lengths_ang": {"Si": [2.58], "surface Ni": [2.66]}, "height_over_the_clean_face's_outermost_heavy_atom_ang": 2.5, "binding_energy_eV": {"r²SCAN": 620.2, "RPBE": 620.18, "PBEsol": 620.18}, "shifts": [{"from": "free SiI4's I bonded to Si", "eV": {"r²SCAN": -1.49, "RPBE": -1.63, "PBEsol": -1.52}, "initial-state_part_in_r²SCAN_eV": 1.15, "final-state_part_in_r²SCAN_eV": -2.64}], "in_r²SCAN": {"bader_charge_without_and_with_the_hole_e": [-0.3, 0.01], "species'_gain_of_bader_electrons_with_the_hole": 0.82, "correction_for_the_hole's_images_already_included_eV": 0.0}}, {"line": "I 3d5/2", "atom": "I3", "which_is": "I in SiI4, bonded to Si", "atoms_like_it_with_itself": 3, "bond_lengths_ang": {"Si": [2.45]}, "height_over_the_clean_face's_outermost_heavy_atom_ang": 3.7, "binding_energy_eV": {"r²SCAN": 620.0, "RPBE": 619.97, "PBEsol": 619.95}, "shifts": [{"from": "free SiI4's I bonded to Si", "eV": {"r²SCAN": -1.69, "RPBE": -1.84, "PBEsol": -1.75}, "initial-state_part_in_r²SCAN_eV": 0.54, "final-state_part_in_r²SCAN_eV": -2.23}], "in_r²SCAN": {"bader_charge_without_and_with_the_hole_e": [-0.47, 0.03], "species'_gain_of_bader_electrons_with_the_hole": 0.85, "correction_for_the_hole's_images_already_included_eV": 0.0}}, {"line": "Ni 2p3/2", "atom": "Ni4", "which_is": "surface Ni bonded to 6 Al and 4 Ni, and to I of the species", "atoms_like_it_with_itself": 1, "bond_lengths_ang": {"Al": [2.47, 2.47, 2.51, 2.51, 2.52, 2.53], "Ni": [2.86, 2.88, 2.88, 2.9], "species I": [2.66]}, "height_over_the_clean_face's_outermost_heavy_atom_ang": 0.0, "binding_energy_eV": {"r²SCAN": 852.62, "RPBE": 852.61, "PBEsol": 852.61}, "shifts": [{"from": "the substrate's own line", "eV": {"r²SCAN": -0.25, "RPBE": -0.27, "PBEsol": -0.26}, "initial-state_part_in_r²SCAN_eV": -0.15, "final-state_part_in_r²SCAN_eV": -0.1}], "in_r²SCAN": {"bader_charge_without_and_with_the_hole_e": [-1.4, -0.59], "correction_for_the_hole's_images_already_included_eV": 0.0}}], "agreement_of_the_functionals": {"shifts_whose_sign_they_agree_on": 4, "shifts_whose_sign_they_disagree_on": 0, "their_mean_span": "0.10 eV, or 7% of the shifts' mean size"}, "clean_face's_top_atoms'_binding_energies_in_r²SCAN_eV": ["Ni bonded to 6 Al and 4 Ni, 0.2 Å deep: 852.50", "Ni bonded to 8 Al and 6 Ni, 2.1 Å deep: 852.83"], "structure": {"about": "In Å, with z along the outward normal. The atoms with lines are numbered, and the rest of the species and the slab's nearest atoms follow.", "cell_ang": [[11.43, 0.0, 0.0], [-5.715, 8.082, 0.0], [0.0, 0.0, 23.0]], "atoms": ["Si1 0.00 0.00 0.00", "I2 1.98 0.06 -1.65", "I3 -1.27 -2.04 -0.49", "Ni4 1.20 0.05 -4.19", "I -1.37 1.98 -0.45", "I 0.83 -0.01 2.30", "Al 2.60 0.05 -6.22", "Al -0.23 0.05 -6.21", "Al -0.27 -1.99 -4.18", "Al -0.27 2.08 -4.18", "Al 2.65 2.12 -4.21", "Al 2.65 -2.02 -4.20", "Ni 4.06 0.05 -4.34", "Ni 1.19 -1.97 -6.25", "Ni 1.18 2.06 -6.25", "Ni -1.69 0.04 -4.35"]}, "run_times": ["the ground state of a slab in VASP, in PBEsol and then RPBE and then r²SCAN (69 atoms): 1,129 s on 16 vCPUs (AMD EPYC).", "a core hole of a slab in VASP, in PBEsol and then RPBE and then r²SCAN, 4 runs (69 atoms): 1,174 to 1,872 s each on 16 vCPUs (AMD EPYC)."]}